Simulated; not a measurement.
{"formula": "Rb2GdInO4", "space_group": "P-3m1", "property": "orbital make-up of the electronic states", "method": {"name": "r²SCAN, with Löwdin's projections of the states", "program": "our DFT code", "known_error": "In our tests on 61 crystals, our DFT code and VASP agreed within 0.05 eV on a centre and 1 point on a share nine times in ten, but another choice of orbitals often changes a share by 10 to 60% of itself, and typically moves a centre by 0.1 eV, or by 0.3 for an early metal's d and 0.7 for a metal's p."}, "notes": ["Our DFT code projects the states on free atoms' orbitals, made orthogonal by Löwdin's method, and our own script averages over energy, so counts and shares are approximate.", "A shell's centre is the mean energy of the middle 80% of its filled states, over all its element's atoms, and its marks are the means around their 10% and 90% points. Its count includes its share of the bonds, so a formally empty shell has one too.", "What a shell has below the lowest energy that is counted, as in the 2s bands of N, O and F, is left out, so its count can be short.", "r²SCAN puts Gd's filled 4f states about 3 eV too high, and its empty ones too low.", "Energies are from the valence-band top, and states are counted down to −12 eV, or −17 for Rb 4p and In 5s. A shell may have gaps between its marks, so its centre is a mean and needn't be a level. Weight in a distant band can pull a mark far out, and the centre too.", "The shares of the highest filled and the lowest empty state are means over any states that are degenerate with them. Those within 0.3 eV can differ, since a flatter band nearby can outweigh that state.", "The d shell of Gd is wide enough to take in part of the neighbours' states, so its weight in the filled states can be too high.", "These states are calculated without spin–orbit coupling, which would split Gd 4f, In 5p and Rb 4p.", "The remaining notes are on the crystal's structure and ground state.", "The gap of an oxide of Zn, Cd, In or tetravalent Sn in r²SCAN is often half the real one.", "r²SCAN can choose the wrong magnetic order, or give one to a crystal that really has none."], "caution": "Some of these results are doubtful; see the notes after them.", "structure": {"cell": {"a": 3.448, "c": 12.891}, "sites": [["Rb", "2d", "1/3", "2/3", 0.2561], ["Gd", "1a", 0, 0, 0], ["In", "1b", 0, 0, 0.5], ["O", "2d", "1/3", "2/3", 0.5841], ["O", "2d", "1/3", "2/3", 0.9071]], "relaxed_in": "r²SCAN", "starting_structure": "a calculated one from the Open Quantum Materials Database"}, "values": {"filled_shells": {"Rb 4p": {"electrons_per_atom": 5.9, "centre_eV": -10.21, "lower_mark_eV": -11.0, "upper_mark_eV": -9.8}, "Gd 5d": {"electrons_per_atom": 1.3, "centre_eV": -1.86, "lower_mark_eV": -2.6, "upper_mark_eV": -0.9}, "Gd 4f": {"electrons_per_atom": 7.1, "centre_eV": -1.88, "lower_mark_eV": -2.2, "upper_mark_eV": -1.0}, "In 5s": {"electrons_per_atom": 0.6, "centre_eV": -4.27, "lower_mark_eV": -4.6, "upper_mark_eV": -3.5}, "In 5p": {"electrons_per_atom": 0.8, "centre_eV": -2.45, "lower_mark_eV": -3.9, "upper_mark_eV": -1.4}, "O 2p": {"electrons_per_atom": 5.0, "centre_eV": -1.44, "lower_mark_eV": -3.1, "upper_mark_eV": -0.5}}, "shares_within_0.3_eV_of_the_valence_band_top_percent": {"O 2p": 77, "Gd 4f": 18, "Gd 5d": 1, "the rest": 4}, "shares_within_0.3_eV_of_the_conduction_band_bottom_percent": {"In 5s": 29, "O 2p": 21, "In 5p": 1, "the rest": 49}, "shares_of_the_highest_filled_state_percent": {"O 2p": 78, "Gd 4f": 19, "the rest": 3}, "shares_of_the_lowest_empty_state_percent": {"In 5s": 27, "O 2p": 17, "the rest": 56}}, "ground_state": {"method": "r²SCAN", "program": "our DFT code", "energy_above_hull_meV_per_atom": 17, "magnetic_order": "antiferromagnetic"}, "notes_on_the_results": {"notes": ["The highest energy at which Rb 4p holds most of the states is −9.55 eV, and the next band begins 4.95 eV above that.", "The rest of the states lies in shells that aren't named, such as most elements' outer s, or in no orbital, as between the atoms. At the conduction-band bottom it is so large that the named shells are a poor description. Most metals' empty p shells aren't projected on, so their neighbours' counts and shares take in part of that weight."]}, "run_times": {"this_property": ["Our DFT code, r²SCAN single point with density of states (16 atoms, 320 k-points, 2,560-point k-mesh for the density of states, spin-polarised): 5.0 min on 16 vCPUs (Intel Xeon)."]}}